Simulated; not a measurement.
{"formula": "KSnCl2F", "space_group": "P2_1/m", "property": "orbital make-up of the electronic states", "method": {"name": "r²SCAN+rVV10, with Löwdin's projections of the states", "program": "our DFT code", "known_error": "In our tests on 61 crystals, our DFT code and VASP agreed within 0.05 eV on a centre and 1 point on a share nine times in ten, but another choice of orbitals often changes a share by 10 to 60% of itself, and typically moves a centre by 0.1 eV, or by 0.3 for an early metal's d and 0.7 for a metal's p."}, "notes": ["Our DFT code projects the states on free atoms' orbitals, made orthogonal by Löwdin's method, and our own script averages over energy, so counts and shares are approximate.", "A shell's centre is the mean energy of the middle 80% of its filled states, over all its element's atoms, and its marks are the means around their 10% and 90% points. Its count includes its share of the bonds, so a formally empty shell has one too.", "What a shell has below the lowest energy that is counted, as in the 2s bands of N, O and F, is left out, so its count can be short.", "Energies are from the valence-band top, and states are counted down to −12 eV, or −17 for K 3p and Sn 5s. A shell may have gaps between its marks, so its centre is a mean and needn't be a level. Weight in a distant band can pull a mark far out, and the centre too.", "The shares of the highest filled and the lowest empty state are means over any states that are degenerate with them. Those within 0.3 eV can differ, since a flatter band nearby can outweigh that state.", "The rest of the states lies in shells that aren't named, such as most elements' outer s, or in no orbital, as between the atoms. Most metals' empty p shells aren't projected on, so their neighbours' counts and shares take in part of that weight.", "These states are calculated without spin–orbit coupling, which would split Sn 5p.", "The remaining notes are on the crystal's structure and ground state.", "The gap of a halide in r²SCAN+rVV10 is typically 25 to 35% too narrow, by our tests."], "structure": {"cell": {"a": 7.565, "b": 4.087, "c": 8.15, "beta": 107.07}, "sites": [["K", "2e", 0.1691, 0.25, 0.3736], ["Sn", "2e", 0.6425, 0.25, 0.1691], ["Cl", "2e", 0.1233, 0.25, 0.8745], ["Cl", "2e", 0.5326, 0.25, 0.6935], ["F", "2e", 0.8231, 0.25, 0.4114]], "relaxed_in": "r²SCAN+rVV10", "starting_structure": "a calculated one from the Alexandria database"}, "values": {"filled_shells": {"K 3p": {"electrons_per_atom": 6.0, "centre_eV": -12.08, "lower_mark_eV": -12.1, "upper_mark_eV": -12.0}, "Sn 5s": {"electrons_per_atom": 1.8, "centre_eV": -4.23, "lower_mark_eV": -6.9, "upper_mark_eV": -0.2}, "Sn 5p": {"electrons_per_atom": 1.1, "centre_eV": -3.34, "lower_mark_eV": -4.5, "upper_mark_eV": -0.8}, "Cl 3p": {"electrons_per_atom": 5.5, "centre_eV": -2.39, "lower_mark_eV": -3.9, "upper_mark_eV": -1.1}, "F 2p": {"electrons_per_atom": 5.6, "centre_eV": -4.02, "lower_mark_eV": -5.8, "upper_mark_eV": -2.8}}, "shares_within_0.3_eV_of_the_valence_band_top_percent": {"Cl 3p": 47, "Sn 5s": 41, "Sn 5p": 5, "F 2p": 4, "the rest": 2}, "shares_within_0.3_eV_of_the_conduction_band_bottom_percent": {"Sn 5p": 71, "Cl 3p": 9, "F 2p": 2, "the rest": 18}, "shares_of_the_highest_filled_state_percent": {"Cl 3p": 49, "Sn 5s": 41, "Sn 5p": 5, "F 2p": 4, "the rest": 1}, "shares_of_the_lowest_empty_state_percent": {"Sn 5p": 69, "Cl 3p": 5, "F 2p": 3, "the rest": 22}}, "ground_state": {"method": "r²SCAN+rVV10", "program": "our DFT code", "energy_above_hull_meV_per_atom": 0, "magnetic_order": "none"}, "notes_on_the_results": {"notes": ["The highest energy at which K 3p holds most of the states is −12.01 eV, and the next band begins 5.10 eV above that."]}, "run_times": {"this_property": ["Our DFT code, r²SCAN+rVV10 single point with density of states (10 atoms, 96 k-points, 784-point k-mesh for the density of states): 34 s on 16 vCPUs (Intel Xeon)."]}}